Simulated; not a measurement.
{"formula": "Ca3Zn3Al2", "space_group": "Pnma", "property": "Bader charges", "method": {"name": "r²SCAN, with Bader's analysis of the density", "program": "our DFT code", "known_error": "In our tests on over 100 crystals, our DFT code's and VASP's mean charges of an element differed by 0.01 e in the median, and by about 0.3 e at most, in perchlorates, where our DFT code's match a calculation with all the electrons."}, "notes": ["Sites are numbered by element in the order of the structure's list, and are given only where an element's atoms differ by 0.05 e or more.", "A Bader charge is not an oxidation state: in a salt it's usually smaller, and in an alloy it also counts how the atoms share the space.", "Our own script averages the atoms' charges, and gives any maximum of the density on a bond between two like atoms of a non-metal or metalloid to those atoms.", "Electrons between the atoms, as in an electride, count as an atom's unless the density has a maximum there."], "structure": {"cell": {"a": 8.352, "b": 14.92, "c": 5.978}, "sites": [["Ca", "4c", 0.1979, 0.25, 0.1133], ["Ca", "8d", 0.0514, 0.1078, 0.623], ["Zn", "4c", 0.3528, 0.25, 0.603], ["Zn", "8d", 0.1953, 0.0391, 0.1297], ["Al", "8d", 0.0932, 0.5955, 0.8906]], "relaxed_in": "r²SCAN", "starting_structure": "a calculated one from the Alexandria database"}, "values": {"mean_charges_e": {"Ca": 1.34, "Zn": -1.46, "Al": 0.19}, "charges_of_unlike_sites_e": {"Zn1": -1.58, "Zn2": -1.41}, "mean_basin_volumes_Å3": {"Ca": 15.9, "Zn": 32.0, "Al": 21.3}}, "ground_state": {"method": "r²SCAN", "program": "our DFT code", "energy_above_hull_meV_per_atom": 46, "magnetic_order": "none"}, "run_times": {"this_property": ["Our DFT code, r²SCAN single point with Bader charges (32 atoms, 126 k-points): 43 s on 16 vCPUs (Intel Xeon)."]}}